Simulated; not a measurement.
{"formula": "FeV2O4", "space_group": "C2/c", "property": "magnetic ground state among collinear orders", "method": {"name": "r²SCAN+U (U = 2.5 eV on Fe and 1 eV on V)", "program": "dft", "known_error": "On oxides and halides with a U in our tests, it told rightly whether a magnet has a net moment or is an antiferromagnet in 158 of 184, missed measured ordered moments by 0.3 μB on average, and gave an order to 10 of 11 that really have none."}, "notes": ["The moments are spins alone, and a site's is that within a sphere whose radius is about 0.4 of its atom's shortest bond.", "A label such as V2 counts that element's sites, in the structure's order.", "In our tests on oxides, the gap in r²SCAN with a U missed measured ones by 0.5 eV on average, and was about as often too wide as too narrow.", "With a U, an order of the d orbitals can distort a crystal far more than it really does."], "caution": "Some of these results are doubtful; see the notes after them.", "structure": {"cell": {"a": 8.549, "b": 8.166, "c": 6.097, "beta": 134.45}, "sites": [["Fe", "4e", 0, 0.3761, 0.25], ["V", "4a", 0, 0, 0], ["V", "4c", 0.25, 0.25, 0], ["O", "8f", 0.0115, 0.2447, 0.5402], ["O", "8f", 0.221, 0.0055, 0.9747]], "relaxed_in": "r²SCAN+U (U = 2.5 eV on Fe and 1 eV on V)", "starting_structure": "a measured one from the Crystallography Open Database"}, "values": {"magnetic_order": "ferrimagnetic", "kind_of_order_is_decided_in_this_method": true, "net_moment_μB_per_formula_unit": 0.0, "site_moments_μB": {"Fe": 3.32, "V2": -1.52, "V1": -1.53, "O1": 0.03}, "list_of_orders": [{"order": "the ground state's order (spins opposed in none of the V1–V2 pairs at 2.96 Å, none at 2.98 Å, all of the Fe–V2 pairs at 3.41 Å and none of the Fe–Fe pairs at 3.66 Å)", "energy_meV_per_magnetic_atom": 0}, {"order": "spins opposed in half of the V1–V2 pairs at 2.96 Å, half at 2.98 Å, all of the Fe–V2 pairs at 3.41 Å and none of the Fe–Fe pairs at 3.66 Å", "energy_meV_per_magnetic_atom": 10.0}, {"order": "spins opposed in none of the V1–V2 pairs at 2.96 Å, all at 2.98 Å, half of the Fe–V2 pairs at 3.41 Å and all of the Fe–Fe pairs at 3.66 Å", "energy_meV_per_magnetic_atom": 13.3}, {"order": "spins opposed in all of the V1–V2 pairs at 2.96 Å, none at 2.98 Å, half of the Fe–V2 pairs at 3.41 Å and all of the Fe–Fe pairs at 3.66 Å", "energy_meV_per_magnetic_atom": 15.8}]}, "measured": ["Measured on FeV2O4 (spinel, Fd-3m): saturation moment per atom 0.151 μB (4 K).", "Measured on FeV2O4 (spinel, Fd-3m): saturation moment per atom 0.279 μB."], "ground_state": {"method": "r²SCAN+U", "program": "dft", "energy_above_hull_meV_per_atom": 0}, "notes_on_the_results": {"notes": ["By their coarse meshes of k-points, the list's energies can be several meV off.", "The crystal's structure is within 0.1 Å of space group Fddd.", "The crystal's relaxation began in space group Fd-3m with 14 atoms in the primitive cell, and didn't keep that symmetry.", "The lowest calculated mixture of competing phases rests on the fitted energy of Fe, with which that metal's compounds are usually off by 0.1 eV for each of its atoms, and seldom by over 0.3. Alloys and other metal-rich compounds of Fe are left out in r²SCAN+U, and one of them might lower the mixture.", "Spins are parallel out to 3.05 Å, and opposed in all of the Fe–V2 pairs at 3.41 Å and in all of the Fe–V1 pairs at 3.43 Å.", "This is the lowest state found from 21 collinear starts. The list's distances and energies, per Fe or V atom, are from rougher runs with fewer k-points, on the structure relaxed from parallel spins. Some spins of a parallel start turned over by themselves, so there is no relaxed parallel state to compare with. The list leaves out further states, from +14.0 up.", "The electrons with a U may settle in several states, and this is the lowest that a search found in this cell. The orbitals with a U have less symmetry than the starting structure, and the atoms were free to follow. A run that starts from free atoms' orbitals, with high parallel spins, ends instead in a metal with moments of 1.6 μB. Before DFT's relaxation, which may have begun from a structure that a learned potential had relaxed, that lies 668 meV per atom above the lowest state that a search of the orbitals finds."]}}